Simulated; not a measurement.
{"material": "amorphous Sn₇₉Al₂₁ oxide", "family": "amorphous oxide semiconductors", "design": {"base": "Sn", "second": "Al", "second_percent": 21, "third": null, "third_percent": 0, "fourth": null, "fourth_percent": 0}, "nominal_atomic_percent": {"Al": 7.25, "O": 65.46, "Sn": 27.29}, "method": "One cell of this glass, which learned potentials quenched from the melt and DFT then relaxed. One cell's values scatter about the glass's. Springs kept the hot anions from pairing. So fast a quench leaves more disorder than a real glass has, and the composition may really crystallise or unmix. VASP then calculated the cells in r²SCAN+rVV10 at one k-point, without spin. A cell counts as relaxed if no force is over 0.15 eV/Å. A learned potential proposes how the ions follow a strain or a field, and directions in which it slides are pinned. That can leave one cell's modulus a fifth too high. The moduli are Voigt's averages, an upper bound. Neighbours are counted within 1.32 times the cation's usual distance to its three nearest anions, and their means are over the cations. The mean bond length averages each kind of bond's median. The formation energy is from the elements' crystals and molecules, whose runs had their own cutoff and k-meshes, with no correction. The electrons' responses are plain r²SCAN's. ε∞ is from our DFT code, by perturbation theory on a 3×3×3 mesh, with the cells as VASP had relaxed them. The ions' part of κ is VASP's, with Born charges from a finite field at one k-point. The spectrum is VASP's, of independent electrons on a 3×3×3 mesh, with the empty bands raised by HSE06's shift. Tauc's line is fitted where α is 30,000 to 200,000 per cm, and no gap is given where it ends well below the cells' lowest transitions. The index is at 633 nm, from our DFT code's ε∞, with that spectrum's dispersion.", "check_against_measurements": {"summary": "Against measurements on dense films and bulk glasses of oxides and oxynitrides, this method's mean error, and its root-mean-square error in a change, were: density 1% low and 5% (45 cases); Young's modulus 18% low and 21% (29 cases); index 1% high and 3% (34 cases); dielectric constant κ 3% low and 37% (76 cases); Tauc gap 13% low and 23% (31 cases, and 1 with no value). Over amorphous materials of all sorts, they were 1% high and 2% for 50 bond lengths, and 1% high and 13% for 53 coordination numbers. No formation energy or thermal conductivity was compared. Those cases had ε∞ from VASP's finite field at one k-point, so the index and κ with our DFT code's ε∞ haven't been compared with measurements.", "properties": {"density": {"bar": "met", "least_change_taken_as_resolved": "12%"}, "Young's modulus": {"bar": "missed, with an error in a change of 21% (23% among films), against a bar of 11% and 64% for predicting no change", "least_change_taken_as_resolved": "26%"}, "refractive index": {"bar": "missed, with an error in a change of 4.1% among films, against a bar of 3.5% and 19% for predicting no change", "least_change_taken_as_resolved": "7%"}, "dielectric constant κ": {"bar": "missed, with an error in a change of 37% (45% among films), against a bar of 15% and 90% for predicting no change", "least_change_taken_as_resolved": "57%"}, "mean bond length": {"bar": "missed, with an error in a change of 2.7% among films, against a bar of 2% and 22% for predicting no change", "least_change_taken_as_resolved": "4%"}, "mean coordination number": {"bar": "missed, with an error in a change of 13% (15% among films), against a bar of 10% and 69% for predicting no change", "least_change_taken_as_resolved": "17%"}}}, "atoms_in_the_cell": {"Al": 8, "O": 66, "Sn": 27}, "density_g_per_cm3": 5.856, "youngs_modulus_gpa": 135.285, "mean_coordination": 5.429, "mean_bond_length_angstrom": 2.017, "formation_energy_ev_per_atom": -2.014, "static_dielectric_constant": 12.214, "refractive_index": 2.025, "tauc_gap_ev": 2.472, "bulk_modulus_gpa": 117.392, "shear_modulus_gpa": 51.717, "electronic_dielectric_constant": 3.928, "hse06_gap_between_levels_at_gamma_ev": 2.388, "failures": [], "structure_from_the_learned_potential": {"cubic_cell_side_angstrom": 10.832, "positions_angstrom": {"Al": [[7.444, 3.027, 1.73], [2.417, 0.894, 0.074], [3.608, 0.121, 8.354], [8.997, 4.668, 3.497], [7.477, 10.63, 1.289], [4.398, 7.315, 5.378], [5.865, 1.279, 6.518], [10.375, 4.685, 6.093]], "O": [[5.283, 7.936, 9.396], [2.643, 3.135, 6.896], [5.658, 0.148, 0.996], [3.84, 5.755, 8.51], [2.992, 1.846, 1.336], [1.158, 0.668, 4.785], [2.91, 8.224, 5.02], [1.774, 7.1, 7.507], [0.855, 5.748, 5.312], [7.085, 9.129, 0.27], [5.613, 7.282, 4.088], [2.975, 6.594, 2.972], [6.788, 1.589, 4.976], [8.44, 3.983, 8.953], [4.467, 4.583, 3.352], [5.225, 10.413, 8.927], [7.198, 9.909, 2.922], [1.833, 3.129, 4.223], [0.55, 5.306, 2.657], [6.952, 6.567, 1.973], [9.227, 10.224, 0.671], [7.396, 3.98, 3.354], [3.754, 5.655, 5.667], [2.367, 4.445, 1.035], [6.594, 10.428, 6.373], [8.522, 4.408, 6.297], [6.991, 4.097, 0.344], [1.068, 0.759, 7.551], [4.08, 0.746, 6.755], [10.64, 8.971, 6.654], [4.878, 5.674, 0.388], [0.082, 2.237, 1.839], [2.846, 1.428, 9.303], [9.504, 1.174, 8.948], [0.67, 8.327, 3.882], [1.246, 8.349, 1.497], [0.356, 2.663, 10.261], [4.49, 3.406, 9.248], [10.413, 5.536, 10.659], [3.195, 10.085, 0.262], [10.068, 3.717, 4.494], [6.839, 2.007, 7.943], [6.207, 4.943, 7.92], [8.086, 1.575, 0.912], [5.915, 2.309, 2.305], [4.425, 8.221, 1.666], [10.119, 5.974, 7.5], [9.132, 4.243, 1.705], [4.199, 1.8, 4.153], [9.214, 0.937, 3.498], [8.413, 9.533, 8.513], [9.133, 0.911, 6.31], [9.079, 6.435, 3.679], [10.698, 3.271, 7.16], [2.286, 7.109, 10.051], [2.606, 9.474, 8.627], [4.739, 8.177, 6.855], [5.277, 3.105, 6.1], [0.85, 0.069, 10.719], [8.533, 8.871, 4.849], [10.731, 8.247, 9.577], [7.31, 7.415, 6.944], [3.405, 10.375, 3.298], [1.68, 4.513, 9.095], [9.22, 7.513, 1.215], [8.103, 6.752, 9.672]], "Sn": [[1.044, 7.773, 5.783], [4.919, 6.287, 2.238], [2.703, 8.627, 2.95], [3.531, 7.684, 8.382], [10.144, 10.562, 7.601], [3.398, 4.862, 10.278], [8.785, 2.581, 7.478], [8.001, 10.8, 4.746], [5.729, 3.169, 4.136], [7.49, 7.895, 3.498], [0.59, 6.28, 9.005], [9.977, 1.183, 0.165], [10.693, 7.176, 2.514], [2.39, 5.001, 4.013], [5.094, 9.305, 0.019], [8.288, 5.73, 0.54], [0.454, 4.064, 0.961], [4.286, 4.389, 7.196], [2.721, 1.628, 5.477], [6.459, 9.013, 7.783], [8.042, 5.809, 7.748], [8.839, 8.639, 10.267], [6.473, 3.515, 9.313], [0.019, 1.963, 3.835], [4.388, 0.955, 2.324], [1.318, 2.577, 8.408], [1.566, 9.011, 10.452]]}}, "structure_relaxed_by_dft": {"cubic_cell_side_angstrom": 10.828, "positions_angstrom": {"Al": [[7.44, 3.033, 1.724], [2.418, 0.886, 0.075], [3.611, 0.119, 8.349], [8.986, 4.668, 3.506], [7.474, 10.637, 1.287], [4.397, 7.313, 5.375], [5.86, 1.287, 6.521], [10.374, 4.684, 6.091]], "O": [[5.28, 7.926, 9.396], [2.647, 3.134, 6.901], [5.657, 0.151, 0.993], [3.845, 5.756, 8.511], [2.986, 1.838, 1.342], [1.156, 0.653, 4.782], [2.907, 8.217, 5.013], [1.771, 7.102, 7.506], [0.849, 5.745, 5.312], [7.084, 9.127, 0.271], [5.616, 7.276, 4.091], [2.971, 6.589, 2.963], [6.795, 1.602, 4.982], [8.436, 3.976, 8.95], [4.466, 4.58, 3.359], [5.225, 10.405, 8.924], [7.181, 9.907, 2.919], [1.833, 3.124, 4.229], [0.56, 5.306, 2.656], [6.949, 6.573, 1.96], [9.223, 10.223, 0.672], [7.386, 3.985, 3.35], [3.745, 5.655, 5.669], [2.367, 4.429, 1.035], [6.589, 10.432, 6.37], [8.516, 4.414, 6.286], [7.0, 4.104, 0.34], [1.073, 0.77, 7.534], [4.081, 0.743, 6.753], [10.639, 8.982, 6.639], [4.881, 5.651, 0.393], [0.078, 2.231, 1.844], [2.843, 1.42, 9.3], [9.5, 1.177, 8.944], [0.659, 8.324, 3.882], [1.248, 8.347, 1.494], [0.352, 2.668, 10.256], [4.488, 3.395, 9.252], [10.414, 5.534, 10.66], [3.195, 10.074, 0.258], [10.062, 3.712, 4.494], [6.834, 2.001, 7.945], [6.206, 4.941, 7.922], [8.084, 1.581, 0.911], [5.914, 2.309, 2.301], [4.426, 8.213, 1.663], [10.115, 5.969, 7.499], [9.131, 4.246, 1.713], [4.196, 1.794, 4.158], [9.21, 0.916, 3.489], [8.409, 9.534, 8.508], [9.141, 0.915, 6.296], [9.073, 6.433, 3.673], [10.695, 3.274, 7.161], [2.286, 7.101, 10.056], [2.608, 9.472, 8.621], [4.738, 8.18, 6.849], [5.274, 3.105, 6.104], [0.848, 0.067, 10.713], [8.526, 8.863, 4.846], [10.725, 8.249, 9.569], [7.309, 7.415, 6.937], [3.389, 10.373, 3.29], [1.682, 4.514, 9.092], [9.225, 7.515, 1.211], [8.106, 6.75, 9.664]], "Sn": [[1.042, 7.77, 5.779], [4.918, 6.28, 2.235], [2.707, 8.619, 2.942], [3.53, 7.682, 8.375], [10.147, 10.566, 7.6], [3.394, 4.86, 10.277], [8.781, 2.578, 7.468], [7.988, 10.795, 4.742], [5.724, 3.166, 4.136], [7.487, 7.896, 3.488], [0.589, 6.275, 9.005], [9.976, 1.185, 0.169], [10.694, 7.173, 2.51], [2.388, 5.0, 4.018], [5.097, 9.3, 0.019], [8.288, 5.734, 0.542], [0.452, 4.06, 0.968], [4.28, 4.388, 7.198], [2.714, 1.626, 5.481], [6.457, 9.013, 7.778], [8.039, 5.808, 7.745], [8.836, 8.639, 10.263], [6.468, 3.509, 9.313], [0.011, 1.952, 3.842], [4.389, 0.954, 2.326], [1.318, 2.579, 8.408], [1.564, 9.003, 10.444]]}}, "run_times": ["melt and quench on the learned potential PET-MAD-S 1.6, 2 runs (101 to 104 atoms): 5,962 to 11,098 s each on 4 vCPUs (AMD EPYC).", "r²SCAN response to a field in our DFT code, 4 runs (96 to 101 atoms): 25 to 32 s each on one H100."]}